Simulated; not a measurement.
{"formula": "Sc7Zr2", "space_group": "P-31m", "property": "altermagnetism and spin splitting", "method": {"name": "r²SCAN", "program": "dft", "known_error": "Its classing of a given order agreed with a second analysis for all 137 antiferromagnets in our tests, so it is as sure as the calculated order and structure."}, "caution": "The crystal's structure or ground state is in some doubt; see the notes after the results.", "structure": {"cell": {"a": 5.62, "c": 8.045}, "sites": [["Sc", "1a", 0, 0, 0], ["Sc", "6k", 0.334, 0, 0.3251], ["Zr", "2c", "1/3", "2/3", 0]], "relaxed_in": "r²SCAN", "starting_structure": "a calculated one from the Alexandria database"}, "values": {"is_altermagnet": false, "largest_spin_moment_within_a_sphere_μB": 0.09}, "ground_state": {"method": "r²SCAN", "program": "dft", "energy_above_hull_meV_per_atom": 70, "magnetic_order": "antiferromagnetic", "kind_of_order_is_decided_in_this_method": false}, "notes_on_the_results": {"notes": ["In the calculated order, spins are parallel out to 3.24 Å, and opposed in all of the Sc2–Sc2 pairs at 3.38 Å and in all at 4.69 Å. An element's sites are numbered as they come in the structure. The real crystal's pattern can be another.", "It isn't an altermagnet, since an inversion takes one spin's atoms to the other's, which makes the two spins' bands the same at every k-point. None of the orders that were searched is one.", "The remaining notes are on the crystal's structure and ground state.", "Another structure of this formula, one built by analogy with a form of Zr₂Ni₇, in space group Cmcm, lies 54 meV per atom below the crystal.", "The magnetic order is undecided, since the lowest states are too close to rank with confidence. DFT often gives a metal weak moments that the real one lacks, so this one's may not be real."]}}